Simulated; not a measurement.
{"fragment": "Al(acac)", "formula": "AlC5H7O2", "covered_by": "O*, 16 in the cell, or 10.9 a nm²", "abbreviations": {"acac": "acetylacetonate, C5H7O2"}, "face": "θ-CuAl₂(001)", "about": "Part of a network of reactions for the thermal atomic layer deposition of CuAl2 on itself. The slab was cut from the crystal at rev-vdW-DF2's lattice (a = 6.044, c = 4.870 Å), and is 7.1 Å thick, with its lowest 55% of atoms held and Al outermost. In rev-vdW-DF2 it had the lowest surface energy of 29 endings of 9 low-index faces that aren't polar, each in its smallest cell, at chemical potentials midway between those of the film's equilibria with its two neighbouring solids. In rev-vdW-DF2's tests of this slab with Cl, CO and an adatom, a finer k-mesh than the energies' moved an energy of adsorption by up to 0.07 eV (5.8%), a wider cell (where the site was the same) by 0.02 eV (1.8%), and more held layers by 0.10 eV (8.0%), where the percentages are of those energies' mean size. The film is taken to be this form of the crystal, though it may grow in another, or be amorphous.", "method": "Plane-wave PAW DFT in our DFT code. rev-vdW-DF2 made the structures and vibrations, from starts that learned potentials proposed, and r²SCAN+rVV10, optB88-vdW and RPBE are single points on those structures. optB88-vdW is close kin to rev-vdW-DF2, so their agreement shows little. RPBE has no dispersion, so it binds large fragments too weakly, to the slab and to each other. A star marks what is adsorbed. Energies are electronic, with no zero-point energy unless they say so. PET-MAD ran with D3 dispersion. The slab is Al64Cu24, with its lowest 48 atoms held, in a cell of 1.46 nm² by 27.5 Å, with a dipole correction. Its k-mesh is 3×3 for structures and 3×3 for energies, which are extrapolated from a Gaussian smearing of 0.2 eV. Each energy had a search for lower electronic states. rev-vdW-DF2's also tested for a magnet, and the other methods have spin only where it found one. In a bond or a structure the slab's atoms are marked (s) and the layer's (l), and z is from the slab's highest atom under the layer alone. Atoms count as bonded within 1.22 times the sum of their covalent radii plus 0.1 Å, and hollows of different stacking aren't told apart. Wavenumbers are with the slab held still, so by the reduced mass the stretch of a bond to one of its atoms is too low, by up to about half where that atom is much the lighter. The layer is held still too, so the stretch of a heavy atom's bond to one of its light atoms can be several times too low. The layer's copies are spectators, and whatever the equation names is added to them. Every structure has that same count, which stay whole on the slab but are arranged anew, and its energy is taken against the layer alone, as its own search arranged it, which needn't be the lowest way. What is added can squeeze the spectators into the rest of a small cell, which can cost more than on a wide face at this coverage. Only a metal atom that is added, bare or in a complex, may bond to spectators, and not if one of its ligands is their like. Any other bond to one counts as another species, and so as another step. Whether such a layer would form, or last at a process's temperature, isn't tested here.", "the_layer_alone_in_rev-vdW-DF2": {"copies_by_their_bonds": {"O to 3 Al": 11, "O to 2 Al": 4, "O to 2 Al and 1 Cu": 1}, "it_rebuilds_the_face": "It moves atoms of the slab by up to about 1.8 Å."}, "known_errors": ["Against 9 binding energies of H, O and small molecules on Ru, Rh and Ir, derived from measurements, the mean absolute error was 0.33 eV (29% of the mean size) in rev-vdW-DF2, 0.49 (43%) in r²SCAN+rVV10, 0.33 (29%) in optB88-vdW and 0.29 (25%) in RPBE. In rev-vdW-DF2, all of them were too strong. RPBE's error is mostly that of NH₃ and two alkanes, which it binds too weakly or not at all. In rev-vdW-DF2, 7 differences between them of over 0.2 eV (0.61 on average) were 25% off, and 100% had the right sign. So rev-vdW-DF2 missed our pass mark (0.2 eV and 25%, with differences under 50% off and 85% right in sign). Trends between faces are barely tested. No measured case had a halogen, a precursor or a large ligand, or was on Mo or a compound.", "In all 26 whole reactions that were checked against tabulated enthalpies (of metal halides, carbonyls and RuO₄), all four methods put the way from the gaseous precursor to the film too far uphill, by a mean 1.6 to 1.9 eV a molecule (47% to 57% of the mean size). Their spread doesn't show this error, and how it's shared among the steps is unknown.", "That check is of clean faces. Among spectators only two values were checked, water's binding among O on Ru and CO's barrier to burning among O on Rh (with 0.44 of a layer, against the measured 0.5), and the mean absolute error was 0.18 eV (20% of the mean size) in rev-vdW-DF2, 0.33 (37%) in r²SCAN+rVV10, 0.18 (21%) in optB88-vdW and 0.27 (30%) in RPBE. These are too few for a pass.", "A lower arrangement may exist. A fragment that is no step's reactant has seldom had such a start.", "Of 161 random states and tops on covered faces, a search twice as long from another seed found one lower by over 0.1 eV for 29 (18%), by 1.12 eV at most, and only a higher one for 25. It found one for 1 of the 2 that had none.", "In 14 random cases with no spin in the narrower cells, VASP's r²SCAN+rVV10 gave the saddles' heights over their two ends within 0.008 eV of this program's on average (1.0% of their mean size), and 0.04 eV at worst."], "search": "The learned potential PET-MAD relaxed 56 starts, and then 48 changes to the lowest. Some were set aside, as one of the slab's atoms left its site (5 starts); it bonded to a spectator (5 starts); two spectators came within bonding distance (2 starts). Another learned potential relaxed the lowest again. DFT relaxed 4 of the proposed structures.", "reaction": "Al(solid) + 5 CH4(g) + 2 H2O(g) → Al(acac)* + 8.5 H2(g)", "its_energy_eV": {"covered": {"rev-vdW-DF2": 2.28, "r²SCAN+rVV10": 2.81, "optB88-vdW": 2.01, "RPBE": 3.97, "range": "1.96 eV, 71% of their mean size (0.80 eV without RPBE)", "signs": "agree"}, "clean": {"rev-vdW-DF2": 3.0, "r²SCAN+rVV10": 3.68, "optB88-vdW": 2.53, "RPBE": 5.29}}, "rise_from_the_clean_face_eV": {"rev-vdW-DF2": -0.72, "r²SCAN+rVV10": -0.86, "optB88-vdW": -0.52, "RPBE": -1.32, "range": "0.80 eV, 94% of their mean size (0.34 eV without RPBE)", "signs": "agree"}, "in_rev-vdW-DF2": {"bonded": "Al to 1 Al; Al to a spectator's O (×2)", "bonded_on_the_clean_face": "Al to 3 Al; C to 1 Al; O to 1 Al (×2)", "bonds_to_the_slab_Å": {"Al1–Al(s)": [2.62]}, "own_bonds_Å": {"C2–C6": 1.49, "Al1–O7": 1.78, "C6–O7": 1.31, "C6–C8": 1.4, "C8–C10": 1.4, "C10–C11": 1.49, "Al1–O15": 1.78, "C10–O15": 1.31}, "bader_charge_e": 1.49, "bader_charges_e": {"Al1": 2.53, "C2": 0.03, "C6": 0.68, "O7": -1.32, "C8": -0.04, "C10": 0.68, "C11": 0.03, "O15": -1.31}, "work_function_eV": {"the_layer_alone": 4.44, "with_it": 3.22}, "wavenumbers_cm-1": "17i 38 42 114 130 141 147 152 158 178 271 384 414 427 461 510 592 626 664 724 793 928 939 996 1008 1009 1013 1167 1288 1337 1352 1360 1400 1410 1416 1428 1471 1519 2934 2945 2983 2993 3054 3054 3119", "to_the_nearest_spectators_Å": ["Al1–O(l) 1.77", "Al1–O(l) 1.77", "O7–O(l) 2.94"], "structure_Å": "Al1 0.00 0.00 1.24; C2 3.72 0.17 2.93; H3 4.08 0.18 3.96; H4 4.08 1.07 2.41; H5 4.16 -0.69 2.39; C6 2.23 0.11 2.86; O7 1.73 0.04 1.65; C8 1.43 0.13 4.00; H9 1.92 0.18 4.97; C10 0.03 0.08 3.99; C11 -0.77 0.11 5.25; H12 -0.14 0.16 6.14; H13 -1.46 0.97 5.23; H14 -1.41 -0.79 5.30; O15 -0.68 0.02 2.89; Al(s) -1.28 -0.09 -1.05; O(l) -0.54 1.26 0.12; O(l) -0.50 -1.33 0.18; O(l) 3.73 0.06 -0.50"}, "doubts": ["Some of these results are doubtful; see the notes after them."], "notes_on_the_results": {"doubts": ["Al(acac)*, with the layer, moves an atom of the slab by about 1.79 Å, so it doesn't simply lie on the face as that was cut.", "Al(acac)* on the clean face moves an atom of the slab by 0.81 Å, so it doesn't simply lie on the face as that was cut."]}, "run_times": ["a search for a fragment's layers with the learned potential PET-MAD (120 atoms): 2,505 s on 16 vCPUs (AMD EPYC).", "anneals by molecular dynamics, and relaxations with a learned potential, and not DFT (104 atoms): 102 s on one shared H100.", "relaxations with a learned potential, and not DFT, 2 runs (104 to 119 atoms): 1 s each on one shared H100.", "rev-vdW-DF2 relaxation of a slab in our DFT code, 9 runs (104 to 119 atoms): 111 to 947 s each on 16 vCPUs (AMD EPYC).", "rev-vdW-DF2 single point on a slab in our DFT code, with a search for lower electronic states, 6 runs (104 to 119 atoms): 48 to 800 s each on 16 vCPUs (AMD EPYC, Intel Xeon).", "a search for a fragment's poses with the learned potential PET-MAD (103 atoms): 933 s on 16 vCPUs (AMD EPYC).", "a search for a fragment's poses among spectators with the learned potential PET-MAD (119 atoms): 662 s on 16 vCPUs (AMD EPYC).", "r²SCAN+rVV10 single point on a slab in our DFT code, with a search for lower electronic states, 3 runs (104 to 119 atoms): 181 to 189 s each on 16 vCPUs (AMD EPYC).", "optB88-vdW single point on a slab in our DFT code, with a search for lower electronic states, 3 runs (104 to 119 atoms): 54 to 66 s each on 16 vCPUs (AMD EPYC).", "RPBE single point on a slab in our DFT code, with a search for lower electronic states, 3 runs (104 to 119 atoms): 38 to 157 s each on 16 vCPUs (AMD EPYC, Intel Xeon).", "rev-vdW-DF2 force constants of an adsorbate by finite differences in our DFT code, 3 runs (119 atoms): 1,883 to 3,242 s each on 16 vCPUs (Intel Xeon)."]}